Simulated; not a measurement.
{"formula": "Pr5Ga3", "space_group": "P4/ncc", "property": "plasma frequency and Fermi velocity", "method": {"name": "r²SCAN", "program": "Our DFT code and BoltzTraP2 26.3.1", "known_error": "In our tests on 28 metals, its plasma frequencies missed the measured ones by 13% in the median and were mostly too high, most of all in the magnets Fe and FeSn, at 1.7 and 2.6 times the measured."}, "notes": ["BoltzTraP2 interpolated the bands from 1092 irreducible k-points. The sums over the Fermi surface are at 300 K, without spin–orbit coupling. The plasma frequency is Drude's, unscreened. All electrons are taken to have one mean free path λ, which isn't calculated. Correlations that make electrons heavier are left out.", "These are the figures of the magnetic order that is given, and can change much with that order.", "The remaining notes are on the crystal's structure and ground state.", "Pr is calculated as trivalent, with its 4f electrons held in the core, so their moment and levels are left out. Its PAW file is pslibrary's, regenerated with an added f projector that was set by agreement with VASP."], "caution": "The crystal's structure or ground state is in some doubt; see the notes after the results.", "structure": {"origin_choice": 2, "cell": {"a": 7.963, "c": 14.64}, "sites": [["Pr", "4c", 0.25, 0.25, 0.2164], ["Pr", "16g", 0.0636, 0.5912, 0.1038], ["Ga", "4c", 0.25, 0.25, 0.0041], ["Ga", "8f", 0.1325, 0.8675, 0.25]], "relaxed_in": "r²SCAN", "starting_structure": "a measured one from the Crystallography Open Database"}, "values": {"plasma_frequency_eV": 1.51, "rms_fermi_velocity_1e5_m_per_s": 1.86, "resistivity_times_mean_free_path_1e-16_ohm_m2": 43.9, "lowest_plasma_frequency_eV": 1.33, "highest_plasma_frequency_eV": 1.59, "resistivity_times_mean_free_path_along_best_axis_1e-16_ohm_m2": 39.7, "resistivity_times_mean_free_path_along_worst_axis_1e-16_ohm_m2": 55.8, "spin_polarisation_of_current_percent": 13}, "ground_state": {"method": "r²SCAN", "program": "our DFT code", "energy_above_hull_meV_per_atom": 0, "magnetic_order_without_4f_moments": "ferromagnetic", "kind_of_order_is_decided_in_this_method": false}, "notes_on_the_results": {"notes": ["The plasma frequency is 1.59 eV in the ab plane and 1.33 along c, with a root mean square of 1.51.", "The resistivity times λ is 39.7 × 10⁻¹⁶ Ω m² in the ab plane and 55.8 along c, with a harmonic mean of 43.9.", "The mean plasma frequency is 1.14 eV for the majority spin and 1.00 eV for the minority spin, which add in squares. In these sums the two spins have 0.35 and 0.38 states per eV and atom, with root-mean-square velocities of 2.03 and 1.70 × 10⁵ m/s. With one relaxation time, the current's spin polarisation is 13%, in favour of the majority spin.", "The remaining notes are on the crystal's structure and ground state.", "Learned potentials relaxed some other structures of this formula and put them higher, and DFT didn't calculate them, so one may still be lower.", "The magnetic order is undecided, since the lowest states are too close to rank with confidence. DFT often gives a metal weak moments, outside its 4f shells, that the real one lacks, so this one's may not be real. In the real crystal, ordered 4f spins can induce such weak moments, and set their order."]}, "run_times": {"this_property": ["Our DFT code, r²SCAN single point with band energies, 13 runs (32 atoms, 100 k-points, spin-polarised): from 1.8 min (bands at 18 k-points) to 6.4 min (bands at 320 k-points) on 16 vCPUs (AMD EPYC), summing to 55 min.", "BoltzTraP2, band interpolation and Boltzmann transport, 6 runs (32 atoms, 38 bands): from 4 s (18 irreducible k-points) to 20 s (1,092 irreducible k-points) on 4 vCPUs, summing to 45 s.", "Together these used 15 vCPU-hours."]}}